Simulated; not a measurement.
{"formula": "Cs2Pd2NpS4", "space_group": "C2/m", "property": "magnetic ground state among collinear orders", "method": {"name": "r²SCAN+rVV10", "program": "dft", "known_error": "On compounds of Ce, Yb and the actinides in our tests, it told rightly whether a magnet has a net moment or is an antiferromagnet in 29 of 41, and gave moments to 30 of 43 that have no magnetic order."}, "notes": ["The moments are spins alone, and a site's is that within a sphere whose radius is about 0.4 of its atom's shortest bond.", "A label such as S1 counts that element's sites, in the structure's order.", "The values with spin–orbit coupling rest on a further run, with no atom moved and the spins started along c. All the others leave it out. A small change in an actinide's spin doesn't show that the coupling matters little.", "The polarisation is averaged over about 0.1 eV.", "A partly filled 5f shell has several states in r²SCAN, and a calculation can end in one that is up to 0.1 eV per atom above the lowest, with another gap and another ranking of the magnetic orders. In our tests, r²SCAN's volumes for metals with moments on uranium, plutonium or americium ran from 6% too small to 15% too large.", "The moments on neptunium are the spins alone, without the orbital moment, which opposes the spin and is usually as large or larger. The real moments on neptunium, and their order, may be quite different, and in many such metals they vanish.", "DFT can miss strong correlation in the 5f bands of neptunium, so the real states at the Fermi level may be quite different.", "r²SCAN+rVV10 can give a metal moments that are too large, or that the real one lacks, and can choose the wrong order."], "caution": "Some of these results are doubtful; see the notes after them.", "values": {"magnetic_order": "ferromagnetic", "kind_of_order_is_decided_in_this_method": false, "net_moment_μB_per_formula_unit": 2.93, "magnetisation_T": 0.15, "site_moments_μB": {"Pd": -0.06, "Np": 3.02, "S1": -0.05, "S2": -0.06}, "spin_polarisation_at_fermi_level_percent": 7, "with_spin_orbit": {"sizes_of_spin_moments_μB": {"Np": 2.83}, "net_spin_moment_μB_per_formula_unit": 2.73}, "without_it_on_the_same_k_points": {"sizes_of_spin_moments_μB": {"Np": 3.01}, "net_spin_moment_μB_per_formula_unit": 2.89}, "list_of_orders": [{"order": "spins opposed in none of the Np–Np pairs at 4.10 Å, none at 7.72 Å and half at 7.95 Å", "energy_meV_per_magnetic_atom": -0.6}, {"order": "spins opposed in none of the Np–Np pairs at 4.10 Å, none at 7.72 Å and all at 7.95 Å", "energy_meV_per_magnetic_atom": -0.1}, {"order": "parallel spins", "energy_meV_per_magnetic_atom": 0}, {"order": "spins opposed in half of the Np–Np pairs at 4.10 Å, 3/4 at 7.72 Å and half at 7.95 Å", "energy_meV_per_magnetic_atom": 2.9}, {"order": "spins opposed in all of the Np–Np pairs at 4.10 Å, half at 7.72 Å and none at 7.95 Å", "energy_meV_per_magnetic_atom": 8.7}]}, "structure": {"cell": {"a": 14.885, "b": 4.1, "c": 7.946, "beta": 107.48}, "sites": [["Cs", "4i", 0.137, 0, 0.5646], ["Pd", "4i", 0.3103, 0, -0.009], ["Np", "2a", 0, 0, 0], ["S", "4i", 0.1891, 0, 0.1528], ["S", "4i", 0.4835, 0, 0.2176]], "relaxed_in": "r²SCAN+rVV10", "starting_structure": "a calculated one from the Alexandria database"}, "ground_state": {"method": "r²SCAN+rVV10", "program": "dft", "energy_above_hull_meV_per_atom": 60}, "notes_on_the_results": {"notes": ["By their coarse meshes of k-points, the list's energies can be several meV off.", "The magnetic order is undecided, since the lowest states are too close to rank with confidence. One of them has opposed spins and no net moment, and the values are for another.", "This is the lowest state found from eight collinear starts. The list's distances and energies, per Np, are from rougher runs with fewer k-points, on the structure relaxed from parallel spins. With the full k-points, and relaxed only where that promised a gain, the best other state lies 0.2 meV per Np higher. The list leaves out further states, from +4.3 up."]}}